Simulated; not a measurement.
{"formula": "RbTl2HoCl6", "space_group": "R3", "property": "refractive index and optical absorption", "method": {"name": "r²SCAN+rVV10 by independent particles, moved to HSE06's gap, without excitons, local fields, phonons or spin–orbit coupling", "program": "our DFT code", "known_error": "We have no test with 4f electrons held in the core, and in our tests on 54 other crystals with direct gaps over 1.2 eV, it missed the refractive index measured below the gap by 3% on average."}, "notes": ["The onsets share the error of HSE06's gap. In our tests on ten halides of Tl or Pb, HSE06 without spin–orbit coupling missed the measured gap by 0.3 eV on average, either way.", "Coordinates of k are in the reciprocal axes of the conventional cell.", "The remaining notes are on the crystal's structure and ground state.", "Ho is calculated as trivalent, with its 4f electrons held in the core, so their moment and levels are left out. Its PAW file is pslibrary's, regenerated with an added f projector that was set by agreement with VASP.", "The gap in r²SCAN+rVV10 is usually too narrow, but the 4f levels that are left out, above all Pr's and Tb's, can really lie inside a wide gap, and make the real one narrower still."], "caution": "The crystal's structure or ground state is in some doubt; see the notes after the results.", "structure": {"cell": {"a": 7.928, "c": 17.751}, "sites": [["Rb", "3a", 0, 0, 0], ["Tl", "3a", 0, 0, 0.231], ["Tl", "3a", 0, 0, 0.7446], ["Ho", "3a", 0, 0, 0.515], ["Cl", "9b", 0.0076, 0.7453, 0.6084], ["Cl", "9b", 0.0815, 0.3631, 0.1058]], "relaxed_in": "r²SCAN+rVV10", "starting_structure": "a calculated one from the Alexandria database"}, "values": {"refractive_index_at_long_wavelengths": 1.8, "electronic_permittivity": 3.24, "refractive_index_at_589_nm": 1.84, "refractive_index_at_589_nm_by_polarisation": {"across c": 1.85, "along c": 1.82}, "birefringence_at_long_wavelengths": 0.028, "birefringence_at_589_nm": 0.031, "abbe_number": 29, "onset_of_direct_absorption_at_1_per_μm_eV": 5.4, "onset_above_band_gap_eV": 0.15, "onset_of_direct_absorption_at_10_per_μm_eV": 5.45, "direct_absorption_at_589_nm_per_μm": 0, "efficiency_of_an_ideal_solar_cell_0.5_μm_thick_by_direct_absorption_percent": 0.0}, "ground_state": {"method": "r²SCAN+rVV10", "program": "our DFT code", "energy_above_hull_meV_per_atom": 50, "magnetic_order_without_4f_moments": "none"}, "notes_on_the_results": {"notes": ["Every transition is moved up by 0.65 eV, which makes the least direct gap 5.38 eV, as in HSE06. The band gap in HSE06 is 5.25 eV, and without phonons nothing is absorbed between the two.", "The transition across r²SCAN+rVV10's least direct gap, at the zone-boundary point k = (0, 0, 1.5), is weak: its Kane energy 2|p|²/m is 0.14 eV, as a mean over polarisations (0.00 across c and 0.41 along c). The first transition at that point whose mean Kane energy is 1 eV or more lies 0.29 eV higher. But absorption is strong just above that gap, so the transition across the least direct gap doesn't describe the edge.", "The polarisations' onsets lie close together: their spread, from where one reaches 1 per μm to where all do, is 0.01 eV.", "Up to 12 eV, the mean ε₂, smoothed by 0.1 eV, has peaks of 5.9 at 7.1 eV, 2.0 at 8.6 eV and 3.6 at 10.3 eV.", "With Tl, spin–orbit coupling could lower the edge by anything from almost nothing to about 1.2 eV, and no value from this spectrum is corrected for that. If p, d or f levels of Tl form a band edge, spin–orbit coupling mixes them, which can brighten a weak or forbidden transition, though not one that parity forbids. The 4f electrons of Ho are held in the core, so every transition from or to them is missing, and the real crystal can absorb light below these onsets.", "The remaining notes are on the crystal's structure and ground state.", "The crystal's relaxation moved far from the starting structure."]}, "run_times": {"this_property": ["Our DFT code, HSE06 single point with band energies (10 atoms, 3×3×3 k-mesh, bands at 3 k-points): 99 s on 16 vCPUs (Intel Xeon).", "Our DFT code, r²SCAN+rVV10 single point with independent-particle optics (10 atoms, 4×4×4 k-mesh, 105 bands, k·p interpolation between the k-points): 92 s on 4 vCPUs (Intel Xeon).", "Our DFT code, r²SCAN+rVV10 single point with independent-particle optics (10 atoms, 4×4×4 k-mesh, 1 k-point for the optics, 36 empty bands): 65 s on 4 vCPUs (Intel Xeon).", "Together these used 37 vCPU-minutes."]}}